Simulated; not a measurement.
{"material": "ZnSe₀.₁₂₅Te₀.₈₇₅/InAs on InAs(110)", "family": "junctions between semiconductors of different families", "design": {"substrate": "InAs", "face": "110", "first": "ZnSe0.125Te0.875", "second": "InAs"}, "junction": "ZnSe₀.₁₂₅Te₀.₈₇₅/InAs on InAs(110)", "substrate": "InAs", "face": "110", "method": "VASP. Each layer is strained to the substrate's lattice and relaxed in r²SCAN+rVV10. Its band edges are HSE06's, plus the shift that spin–orbit coupling gives the valence edge in r²SCAN. A superlattice of the two, relaxed in r²SCAN, lines them up. An alloy's conduction edge is the centre of its lowest unfolded valley. Its valence edge comes from the centre of its cell's three top levels, split again by the standard three-band formula, with its parents' calculated splitting under this strain and the cell's own strength of spin–orbit coupling.", "check_against_measurements": {"summary": "Against 14 measured junctions between families, the barrier for holes missed by 0.38 eV on average and by up to 0.75. Ten have germanium or its tin alloy as one side, six of them from one laboratory, and all ten steps came out too large in size. Only two join a III–V to a II–VI, and both came out about 0.2 eV too small. The other two, with silicon and copper chloride, came out 0.6 eV too small, and silicon-rich layers were left out of these rules after that was seen. Ten were measured on (001), where the offset depends on the interface's make-up, and all were calculated on (110). Barriers for electrons missed by 0.34 on average, their changes were no better than predicting none, and the gaps weren't scored.", "properties": {"barrier for holes": {"bar": "missed, with values 0.38 eV off on average against a bar of 0.34, though its error in a change is 0.17 where predicting no change has 0.49", "least_change_taken_as_resolved": "0.65 eV"}}, "failed": {"barrier for electrons": "an error in a change of 0.34 eV, against a bar of 0.17 and 0.33 for predicting no change"}}, "limits": "The atoms are at rest and the interfaces abrupt. Each layer is taken as coherent and uniform, whether or not it could be grown so. This method's gaps are mostly too small, by up to about 0.3 eV in cubic III–V compounds, 0.5 in cubic II–VI ones and 0.9 in ZnO, so it can close a narrow gap that is really open. Real interfaces between families mix and dope each other, which is left out. Against the centre of the top levels in cells of 256 atoms, in r²SCAN without spin–orbit coupling, an alloy's valence edge was mostly within 0.04 eV, but up to 0.12 too low in alloys of very unlike anions, whose highest, partly localised level lay up to 0.18 above it. The small cell also mixes the valleys, so the conduction edge can lie 0.3 eV above the cell's lowest level, and is then uncertain by about 0.1.", "definition": "A barrier is the step in energy that a carrier meets in passing from the first layer into the second, as the mean of the superlattice's two interfaces. For electrons it is the second layer's conduction edge less the first's, and for holes the first layer's valence edge less the second's.", "barriers_eV": {"HSE06": {"electrons": -1.336, "holes": -0.286}, "HSE06 with spin–orbit coupling": {"electrons": -1.336, "holes": -0.16}}, "alignment_as_calculated": "of type I, with both carriers in the second layer, though its smaller barrier is near enough to zero for the method's error to change the type", "first_layer": {"material": "ZnSe0.125Te0.875", "cell": "one special quasirandom structure of 32 atoms", "unstrained_a_by_Vegards_law_A": 6.032, "mean_strain_in_plane_percent": 0.9, "strain_along_growth_axis_percent": -0.58, "mean_tensile_stress_in_plane_GPa": 0.9, "mean_bond_lengths_A": {"Zn–Se": 2.506, "Zn–Te": 2.64}, "band_gap_eV": {"HSE06": 2.029, "HSE06 with spin–orbit coupling": 1.796}, "HSE06_valleys_above_conduction_edge_eV": {"Γ": [0.0], "L": [0.53, 0.55, 0.68, 0.65], "Δ": [0.95, 0.95, 0.97], "X": [1.02, 1.02, 0.96]}, "splitting_of_top_two_valence_bands_from_its_parents_under_this_strain_eV": 0.067, "small_cells_own_highest_level_above_the_valence_edge_eV": 0.004, "structure_before_relaxing": {"cell_A": [[8.607, 0.0, 0.0], [0.0, 12.172, 0.0], [0.0, 0.0, 8.485]], "symbols": ["Zn", "Se", "Zn", "Te", "Zn", "Te", "Zn", "Se", "Zn", "Te", "Zn", "Te", "Zn", "Te", "Zn", "Te", "Zn", "Te", "Zn", "Te", "Zn", "Te", "Zn", "Te", "Zn", "Te", "Zn", "Te", "Zn", "Te", "Zn", "Te"], "positions_A": [[0.0, 0.0, 1.061], [0.0, 1.522, 3.182], [2.152, 3.043, 3.182], [2.152, 4.564, 1.061], [0.0, 0.0, 5.303], [0.0, 1.522, 7.424], [2.152, 3.043, 7.424], [2.152, 4.564, 5.303], [0.0, 6.086, 1.061], [0.0, 7.608, 3.182], [2.152, 9.129, 3.182], [2.152, 10.65, 1.061], [0.0, 6.086, 5.303], [0.0, 7.608, 7.424], [2.152, 9.129, 7.424], [2.152, 10.65, 5.303], [4.303, 0.0, 1.061], [4.303, 1.522, 3.182], [6.455, 3.043, 3.182], [6.455, 4.564, 1.061], [4.303, 0.0, 5.303], [4.303, 1.522, 7.424], [6.455, 3.043, 7.424], [6.455, 4.564, 5.303], [4.303, 6.086, 1.061], [4.303, 7.608, 3.182], [6.455, 9.129, 3.182], [6.455, 10.65, 1.061], [4.303, 6.086, 5.303], [4.303, 7.608, 7.424], [6.455, 9.129, 7.424], [6.455, 10.65, 5.303]]}, "structure_after_relaxing": {"cell_A": [[8.607, 0.0, 0.0], [0.0, 12.172, 0.0], [0.0, 0.0, 8.481]], "symbols": ["Zn", "Se", "Zn", "Te", "Zn", "Te", "Zn", "Se", "Zn", "Te", "Zn", "Te", "Zn", "Te", "Zn", "Te", "Zn", "Te", "Zn", "Te", "Zn", "Te", "Zn", "Te", "Zn", "Te", "Zn", "Te", "Zn", "Te", "Zn", "Te"], "positions_A": [[0.021, 0.092, 1.152], [0.027, 1.551, 3.193], [2.062, 3.04, 3.269], [2.135, 4.539, 1.073], [-0.001, 0.084, 5.207], [0.016, 1.553, 7.409], [2.145, 3.114, 7.321], [2.131, 4.543, 5.28], [0.002, 6.072, 1.058], [0.013, 7.592, 3.195], [2.152, 9.126, 3.187], [2.138, 10.682, 1.075], [0.091, 5.998, 5.296], [0.012, 7.589, 7.401], [2.145, 9.133, 7.424], [2.131, 10.686, 5.293], [4.288, 0.024, 1.065], [4.289, 1.564, 3.197], [6.563, 2.942, 3.189], [6.467, 4.544, 1.087], [4.301, -0.004, 5.295], [4.285, 1.559, 7.405], [6.458, 3.041, 7.422], [6.472, 4.545, 5.28], [4.294, 6.056, 1.074], [4.287, 7.587, 3.202], [6.452, 9.106, 3.19], [6.47, 10.69, 1.073], [4.21, 5.963, 5.284], [4.292, 7.581, 7.4], [6.464, 9.126, 7.409], [6.472, 10.688, 5.285]]}}, "second_layer": {"material": "InAs", "cell": "four atoms", "unstrained_a_by_Vegards_law_A": 6.086, "mean_strain_in_plane_percent": 0.0, "strain_along_growth_axis_percent": -0.0, "mean_tensile_stress_in_plane_GPa": -0.0, "mean_bond_lengths_A": {"In–As": 2.635}, "band_gap_eV": {"HSE06": 0.407, "HSE06 with spin–orbit coupling": 0.3}, "HSE06_valleys_above_conduction_edge_eV": {"Γ": [-0.0], "L": [1.19, 1.19, 1.19, 1.19], "X": [1.74, 1.74, 1.74], "Δ": [1.8, 1.8, 1.8]}, "r2SCAN_splitting_of_top_two_valence_bands_eV": 0.0, "structure_before_relaxing": {"cell_A": [[4.303, 0.0, 0.0], [0.0, 6.086, 0.0], [0.0, 0.0, 4.303]], "symbols": ["In", "As", "In", "As"], "positions_A": [[0.0, 0.0, 1.076], [0.0, 1.522, 3.228], [2.152, 3.043, 3.228], [2.152, 4.564, 1.076]]}, "structure_after_relaxing": {"cell_A": [[4.303, 0.0, 0.0], [0.0, 6.086, 0.0], [0.0, 0.0, 4.303]], "symbols": ["In", "As", "In", "As"], "positions_A": [[0.0, 0.0, 1.076], [0.0, 1.522, 3.228], [2.152, 3.043, 3.228], [2.152, 4.564, 1.076]]}}, "superlattice_before_relaxing": {"cell_A": [[8.607, 0.0, 0.0], [0.0, 12.172, 0.0], [0.0, 0.0, 34.175]], "symbols": ["Zn", "Se", "Zn", "Te", "Zn", "Te", "Zn", "Se", "Zn", "Te", "Zn", "Te", "Zn", "Te", "Zn", "Te", "Zn", "Te", "Zn", "Te", "Zn", "Te", "Zn", "Te", "Zn", "Te", "Zn", "Te", "Zn", "Te", "Zn", "Te", "Zn", "Se", "Zn", "Te", "Zn", "Te", "Zn", "Se", "Zn", "Te", "Zn", "Te", "Zn", "Te", "Zn", "Te", "Zn", "Te", "Zn", "Te", "Zn", "Te", "Zn", "Te", "Zn", "Te", "Zn", "Te", "Zn", "Te", "Zn", "Te", "In", "As", "In", "As", "In", "As", "In", "As", "In", "As", "In", "As", "In", "As", "In", "As", "In", "As", "In", "As", "In", "As", "In", "As", "In", "As", "In", "As", "In", "As", "In", "As", "In", "As", "In", "As", "In", "As", "In", "As", "In", "As", "In", "As", "In", "As", "In", "As", "In", "As", "In", "As", "In", "As", "In", "As", "In", "As", "In", "As", "In", "As", "In", "As"], "positions_A": [[0.021, 0.092, 1.152], [0.027, 1.551, 3.193], [2.062, 3.04, 3.269], [2.135, 4.539, 1.073], [8.606, 0.084, 5.207], [0.016, 1.553, 7.409], [2.145, 3.114, 7.321], [2.131, 4.543, 5.28], [0.002, 6.072, 1.058], [0.013, 7.592, 3.195], [2.152, 9.126, 3.187], [2.138, 10.682, 1.075], [0.091, 5.998, 5.296], [0.012, 7.589, 7.401], [2.145, 9.133, 7.424], [2.131, 10.686, 5.293], [4.288, 0.024, 1.065], [4.289, 1.564, 3.197], [6.563, 2.942, 3.189], [6.467, 4.544, 1.087], [4.301, 12.168, 5.295], [4.285, 1.559, 7.405], [6.458, 3.041, 7.422], [6.472, 4.545, 5.28], [4.294, 6.056, 1.074], [4.287, 7.587, 3.202], [6.452, 9.106, 3.19], [6.47, 10.69, 1.073], [4.21, 5.963, 5.284], [4.292, 7.581, 7.4], [6.464, 9.126, 7.409], [6.472, 10.688, 5.285], [0.021, 0.092, 9.633], [0.027, 1.551, 11.673], [2.062, 3.04, 11.75], [2.135, 4.539, 9.553], [8.606, 0.084, 13.688], [0.016, 1.553, 15.889], [2.145, 3.114, 15.802], [2.131, 4.543, 13.76], [0.002, 6.072, 9.539], [0.013, 7.592, 11.676], [2.152, 9.126, 11.668], [2.138, 10.682, 9.556], [0.091, 5.998, 13.776], [0.012, 7.589, 15.882], [2.145, 9.133, 15.905], [2.131, 10.686, 13.774], [4.288, 0.024, 9.546], [4.289, 1.564, 11.677], [6.563, 2.942, 11.67], [6.467, 4.544, 9.568], [4.301, 12.168, 13.776], [4.285, 1.559, 15.885], [6.458, 3.041, 15.903], [6.472, 4.545, 13.761], [4.294, 6.056, 9.555], [4.287, 7.587, 11.682], [6.452, 9.106, 11.671], [6.47, 10.69, 9.554], [4.21, 5.963, 13.765], [4.292, 7.581, 15.88], [6.464, 9.126, 15.89], [6.472, 10.688, 13.766], [8.607, 0.0, 18.037], [8.607, 1.522, 20.189], [2.152, 3.043, 20.189], [2.152, 4.564, 18.037], [8.607, 0.0, 22.341], [8.607, 1.522, 24.492], [2.152, 3.043, 24.492], [2.152, 4.564, 22.341], [8.607, 0.0, 26.644], [8.607, 1.522, 28.796], [2.152, 3.043, 28.796], [2.152, 4.564, 26.644], [8.607, 0.0, 30.948], [8.607, 1.522, 33.099], [2.152, 3.043, 33.099], [2.152, 4.564, 30.948], [8.607, 6.086, 18.037], [8.607, 7.608, 20.189], [2.152, 9.129, 20.189], [2.152, 10.65, 18.037], [8.607, 6.086, 22.341], [8.607, 7.608, 24.492], [2.152, 9.129, 24.492], [2.152, 10.65, 22.341], [8.607, 6.086, 26.644], [8.607, 7.608, 28.796], [2.152, 9.129, 28.796], [2.152, 10.65, 26.644], [8.607, 6.086, 30.948], [8.607, 7.608, 33.099], [2.152, 9.129, 33.099], [2.152, 10.65, 30.948], [4.303, 0.0, 18.037], [4.303, 1.522, 20.189], [6.455, 3.043, 20.189], [6.455, 4.564, 18.037], [4.303, 0.0, 22.341], [4.303, 1.522, 24.492], [6.455, 3.043, 24.492], [6.455, 4.564, 22.341], [4.303, 0.0, 26.644], [4.303, 1.522, 28.796], [6.455, 3.043, 28.796], [6.455, 4.564, 26.644], [4.303, 0.0, 30.948], [4.303, 1.522, 33.099], [6.455, 3.043, 33.099], [6.455, 4.564, 30.948], [4.303, 6.086, 18.037], [4.303, 7.608, 20.189], [6.455, 9.129, 20.189], [6.455, 10.65, 18.037], [4.303, 6.086, 22.341], [4.303, 7.608, 24.492], [6.455, 9.129, 24.492], [6.455, 10.65, 22.341], [4.303, 6.086, 26.644], [4.303, 7.608, 28.796], [6.455, 9.129, 28.796], [6.455, 10.65, 26.644], [4.303, 6.086, 30.948], [4.303, 7.608, 33.099], [6.455, 9.129, 33.099], [6.455, 10.65, 30.948]]}, "superlattice_after_relaxing": {"cell_A": [[8.607, 0.0, 0.0], [0.0, 12.172, 0.0], [0.0, 0.0, 34.175]], "symbols": ["Zn", "Se", "Zn", "Te", "Zn", "Te", "Zn", "Se", "Zn", "Te", "Zn", "Te", "Zn", "Te", "Zn", "Te", "Zn", "Te", "Zn", "Te", "Zn", "Te", "Zn", "Te", "Zn", "Te", "Zn", "Te", "Zn", "Te", "Zn", "Te", "Zn", "Se", "Zn", "Te", "Zn", "Te", "Zn", "Se", "Zn", "Te", "Zn", "Te", "Zn", "Te", "Zn", "Te", "Zn", "Te", "Zn", "Te", "Zn", "Te", "Zn", "Te", "Zn", "Te", "Zn", "Te", "Zn", "Te", "Zn", "Te", "In", "As", "In", "As", "In", "As", "In", "As", "In", "As", "In", "As", "In", "As", "In", "As", "In", "As", "In", "As", "In", "As", "In", "As", "In", "As", "In", "As", "In", "As", "In", "As", "In", "As", "In", "As", "In", "As", "In", "As", "In", "As", "In", "As", "In", "As", "In", "As", "In", "As", "In", "As", "In", "As", "In", "As", "In", "As", "In", "As", "In", "As", "In", "As"], "positions_A": [[0.008, 0.198, 1.102], [0.018, 1.587, 3.204], [2.055, 3.059, 3.31], [2.121, 4.6, 1.143], [8.596, 0.102, 5.206], [0.018, 1.581, 7.402], [2.144, 3.15, 7.33], [2.136, 4.578, 5.296], [-0.007, 6.171, 0.956], [0.011, 7.607, 3.175], [2.15, 9.137, 3.193], [2.128, 10.749, 1.11], [0.09, 6.018, 5.284], [0.011, 7.617, 7.391], [2.141, 9.165, 7.427], [2.126, 10.711, 5.29], [4.289, 0.098, 0.986], [4.284, 1.593, 3.175], [6.555, 2.981, 3.206], [6.464, 4.602, 1.106], [4.292, 12.2, 5.276], [4.277, 1.581, 7.4], [6.454, 3.054, 7.428], [6.468, 4.576, 5.293], [4.285, 6.132, 0.984], [4.287, 7.606, 3.179], [6.453, 9.121, 3.219], [6.471, 10.755, 1.138], [4.212, 6.004, 5.273], [4.284, 7.609, 7.398], [6.458, 9.143, 7.425], [6.462, 10.712, 5.302], [0.012, 0.122, 9.623], [0.014, 1.586, 11.653], [2.054, 3.06, 11.751], [2.122, 4.57, 9.561], [8.604, 0.107, 13.649], [0.018, 1.625, 15.816], [2.15, 3.223, 15.875], [2.134, 4.565, 13.758], [-0.006, 6.111, 9.535], [0.01, 7.62, 11.679], [2.151, 9.148, 11.684], [2.128, 10.706, 9.566], [0.091, 6.006, 13.763], [0.018, 7.643, 15.847], [2.149, 9.217, 15.984], [2.129, 10.715, 13.79], [4.281, 0.039, 9.542], [4.285, 1.592, 11.668], [6.553, 2.988, 11.68], [6.462, 4.574, 9.567], [4.3, 12.196, 13.762], [4.288, 1.624, 15.859], [6.459, 3.136, 15.999], [6.468, 4.569, 13.784], [4.283, 6.074, 9.546], [4.288, 7.615, 11.671], [6.452, 9.136, 11.69], [6.468, 10.712, 9.564], [4.206, 5.987, 13.744], [4.289, 7.644, 15.825], [6.461, 9.195, 15.958], [6.473, 10.717, 13.784], [8.614, -0.102, 18.108], [8.61, 1.496, 20.193], [2.157, 3.019, 20.122], [2.156, 4.504, 17.942], [8.614, -0.022, 22.352], [8.613, 1.497, 24.506], [2.157, 3.021, 24.468], [2.157, 4.528, 22.301], [8.613, -0.02, 26.667], [8.612, 1.486, 28.835], [2.155, 3.017, 28.784], [2.156, 4.535, 26.63], [8.609, -0.027, 31.011], [8.603, 1.454, 33.194], [2.149, 2.934, 32.998], [2.156, 4.55, 30.932], [8.614, 5.985, 18.161], [8.61, 7.597, 20.222], [2.156, 9.116, 20.167], [2.158, 10.578, 17.983], [8.614, 6.056, 22.358], [8.613, 7.581, 24.503], [2.157, 9.104, 24.483], [2.157, 10.624, 22.332], [8.613, 6.058, 26.653], [8.611, 7.577, 28.804], [2.155, 9.101, 28.776], [2.156, 10.628, 26.633], [8.608, 6.07, 30.971], [8.603, 7.545, 33.146], [2.149, 9.03, 32.999], [2.156, 10.627, 30.923], [4.305, -0.099, 18.135], [4.31, 1.499, 20.211], [6.46, 3.024, 20.162], [6.458, 4.505, 17.994], [4.308, -0.025, 22.36], [4.308, 1.499, 24.503], [6.461, 3.018, 24.481], [6.462, 4.533, 22.329], [4.308, -0.023, 26.654], [4.307, 1.492, 28.808], [6.46, 3.013, 28.778], [6.461, 4.537, 26.633], [4.304, -0.019, 30.973], [4.304, 1.45, 33.149], [6.456, 2.938, 32.977], [6.454, 4.551, 30.915], [4.304, 5.993, 18.151], [4.311, 7.599, 20.219], [6.462, 9.125, 20.153], [6.457, 10.576, 17.955], [4.309, 6.056, 22.356], [4.309, 7.58, 24.504], [6.461, 9.104, 24.478], [6.462, 10.626, 22.325], [4.308, 6.059, 26.658], [4.307, 7.579, 28.811], [6.46, 9.102, 28.778], [6.461, 10.627, 26.632], [4.306, 6.08, 30.985], [4.304, 7.537, 33.179], [6.455, 9.041, 33.015], [6.454, 10.628, 30.928]]}, "run_times": ["r²SCAN+rVV10 relaxation of a strained layer in VASP, 2 runs (4 to 32 atoms): 54 to 4,959 s each on 16 vCPUs (AMD EPYC, Intel Xeon).", "r²SCAN and HSE06 levels of a strained layer in VASP, 2 runs (4 to 32 atoms): 94 to 2,810 s each on 16 vCPUs (AMD EPYC, Intel Xeon).", "r²SCAN levels of a strained layer, without and with spin–orbit coupling, in VASP, 2 runs (4 to 32 atoms): 46 to 1,098 s each on 16 vCPUs (AMD EPYC).", "r²SCAN relaxation of the superlattice in VASP (128 atoms): 2,458 s on 60 vCPUs (Intel Xeon)."]}